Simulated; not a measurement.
{"step": "N2H4* + Cl* → NH2NH* + HCl*", "face": "Mo(321)", "about": "Part of a network of reactions for the thermal atomic layer deposition of Mo on itself. The slab was cut from the crystal at rev-vdW-DF2's lattice (a = 3.149 Å), and is 8.2 Å thick, with its lowest 45% of atoms held. It has narrow (110) terraces, between close-packed steps. In rev-vdW-DF2's tests of this slab with Cl, CO and an adatom, a finer k-mesh than the energies' moved an energy of adsorption by up to 0.02 eV (0.9%), a wider cell (where the site was the same) by 0.010 eV (0.5%), and more held layers by 0.007 eV (0.4%), where the percentages are of those energies' mean size.", "method": "Plane-wave PAW DFT in our DFT code. rev-vdW-DF2 made the structures and vibrations, from starts that learned potentials proposed, and r²SCAN+rVV10, optB88-vdW and RPBE are single points on those structures. optB88-vdW is close kin to rev-vdW-DF2, so their agreement shows little, and RPBE has no dispersion, so it binds large fragments too weakly. A star marks what is adsorbed. Each fragment is alone in its cell on a clean face, where a film that grows is crowded and rough. Energies are electronic, with no zero-point energy unless they say so. The slab is Mo66, with its lowest 30 atoms held, in a cell of 1.11 nm² by 27.5 Å, with a dipole correction. Its k-mesh is 2×2 shifted for structures and 3×3 for energies, which are extrapolated from a Gaussian smearing of 0.2 eV. Each energy had a search for lower electronic states. rev-vdW-DF2's also tested for a magnet, and the other methods have spin only where it found one. Wavenumbers are with the slab held still, so by the reduced mass the stretch of a bond to one of its atoms is too low, by up to about half where that atom is much the lighter. Reactants and products are each at their lowest found, and apart, from runs that aren't among those timed here. Atoms count as bonded within 1.22 times the sum of their covalent radii plus 0.1 Å, and hollows of different stacking aren't told apart.", "search": "The learned potential PET-MAD began 36 scans and 80 guesses with the bonds half made, and refined the lowest, which it also tried at 24 other places. Another learned potential climbed from 32 copies of the lowest tops. DFT tried 4 of the lowest paths, and a lower one may exist. Moves between sites and conformers are taken to be faster than the step. One calculator jumped between all these structures, which is the likely cause of any warning on its trajectory's energy.", "known_errors": ["Against 15 barriers of small molecules on Ru, Rh, Ir and NiAl, derived from measurements (three are those of functionals that match molecular beams, one of them RPBE), the mean absolute error was 0.41 eV (46% of the mean size) in rev-vdW-DF2, 0.50 (55%) in r²SCAN+rVV10, 0.35 (39%) in optB88-vdW and 0.16 (18%) in RPBE. On average rev-vdW-DF2 put the 7 from the gas 0.56 eV (77%) too low, the 5 splittings on the surface 0.29 eV (31%) too low and the 3 recombinations 0.28 eV (22%) too high. In rev-vdW-DF2, 29 differences between them of over 0.2 eV (0.87 on average) were 58% off, and 86% had the right sign. So rev-vdW-DF2 missed our pass mark (0.2 eV and 25%, with differences under 50% off and 85% right in sign). RPBE met it. Trends between faces are barely tested. No measured case had a halogen, a precursor or a large ligand, or was on Mo or a silicide.", "A random 162 steps were searched again on PET-MAD alone, about three times as hard and from another seed. In rev-vdW-DF2 its top was over 0.1 eV lower (about 14% of a typical barrier) in 24, and that much higher in 11. Only 10 of the lower ones were converged saddles that lead to the products, and those were at most 0.5 eV lower.", "As a test of the program alone, VASP made r²SCAN+rVV10 single points on the same structures for 1099 steps of smaller fragments without spin. Its barriers differed from our DFT code's by a mean 0.004 eV (0.6% of their mean size), and by at most 0.03."], "outcome": "On the lowest proposed path DFT couldn't converge this step's saddle, so the barrier is only an estimate, which may be too high or too low. The top is no stationary point: DFT relaxed it with its reacting coordinates held where PET-MAD's path was highest, and with springs on any other bond within the adsorbate that was about to part. ", "reaction_energy_eV": {"rev-vdW-DF2": 1.64, "r²SCAN+rVV10": 1.76, "optB88-vdW": 1.67, "RPBE": 1.76, "range": "0.12 eV, 7% of their mean size (0.12 eV without RPBE)", "signs": "agree"}, "in_rev-vdW-DF2": {"apart": {"N2H4*": "N to 1 Mo (×2)", "Cl*": "Cl to 2 Mo", "HCl*": "Cl to 2 Mo", "NH2NH*": "N to 2 Mo; N to 1 Mo"}, "at_the_top": {"bonds_to_the_slab_Å": {"N1–Mo(s)": [2.19, 2.23], "N4–Mo(s)": [2.22]}, "own_bonds_Å": {"N1–H3": 1.02, "N1–N4": 1.45, "N4–H5": 1.03, "N4–H6": 1.02, "H2–Cl7": 1.31}, "bader_charge_e": -0.5, "bader_charges_e": {"N1": -0.84, "H2": 0.3, "H3": 0.38, "N4": -0.74, "H5": 0.4, "H6": 0.39, "Cl7": -0.38}, "work_function_eV": {"clean": 4.45, "with_it": 4.15}, "d_band_centre_of_the_bonded_atoms_when_clean_eV": -0.15, "largest_move_of_a_slab_atom_Å": 0.12, "wavenumbers_cm-1": "51i 30i 51 92 165 214 232 334 433 457 510 664 874 1012 1116 1357 1545 2492 3241 3367 3398", "structure_Å": "N1 0.00 0.00 1.80; H2 -0.69 1.51 2.80; H3 -0.35 -0.62 2.54; N4 1.44 0.10 1.90; H5 1.75 1.06 1.72; H6 1.81 -0.26 2.78; Cl7 -1.04 2.38 3.71; Mo(s) -1.06 0.79 0.06; Mo(s) 0.94 -1.12 0.12"}}, "run_times": ["a search for a fragment's poses with the learned potential PET-MAD (72 atoms): 180 s on 16 vCPUs (AMD EPYC).", "a search for a step's saddles with the learned potential PET-MAD (73 atoms): 2,612 s on 16 vCPUs (AMD EPYC).", "rev-vdW-DF2 search for a saddle and its ends in our DFT code, with the learned potential PET-MAD choosing the steps, 2 runs (73 atoms): 870 to 2,373 s each on 16 vCPUs (AMD EPYC).", "rev-vdW-DF2 relaxation of a slab in our DFT code (66 atoms): 29 s on 16 vCPUs (AMD EPYC).", "rev-vdW-DF2 single point on a slab in our DFT code, with a search for lower electronic states, 3 runs (66 to 73 atoms): 27 to 539 s each on 16 vCPUs (AMD EPYC).", "r²SCAN+rVV10 single point on a slab in our DFT code, with a search for lower electronic states, 2 runs (66 to 73 atoms): 185 to 295 s each on 16 vCPUs (AMD EPYC).", "optB88-vdW single point on a slab in our DFT code, with a search for lower electronic states, 2 runs (66 to 73 atoms): 40 to 85 s each on 16 vCPUs (AMD EPYC).", "RPBE single point on a slab in our DFT code, with a search for lower electronic states, 2 runs (66 to 73 atoms): 35 to 67 s each on 16 vCPUs (AMD EPYC).", "searches for saddles and their ends with a learned potential, and not DFT (73 atoms): 12 s on one shared H100.", "rev-vdW-DF2 force constants of an adsorbate by finite differences in our DFT code, 2 runs (73 atoms): 357 to 560 s each on 16 vCPUs (AMD EPYC)."]}